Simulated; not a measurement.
{"formula": "ScFe2", "space_group": "Fd-3m", "property": "magnetic moments under pressure", "method": {"name": "r²SCAN, from cells of slightly less and more volume with the shape and atoms relaxed, at 0 K", "program": "dft", "known_error": "In our tests of r²SCAN on three strongly magnetic metals, the net moment's fall with pressure was within 12% of the measured one in two of them, but three times too small in YFe₂, and in 29 crystals whose d ln m/d ln V was 1 or more, another meta-GGA found no magnetic order in half, and typically differed by a factor of two in the rest."}, "notes": ["The remaining notes are on the crystal's structure and ground state.", "r²SCAN can give a metal moments that are too large, or that the real one lacks, and can choose the wrong order."], "structure": {"origin_choice": 2, "cell": {"a": 7.04}, "sites": [["Sc", "8a", 0.125, 0.125, 0.125], ["Fe", "16d", 0.5, 0.5, 0.5]], "relaxed_in": "r²SCAN", "starting_structure": "a measured one from the Crystallography Open Database"}, "values": {"log_moment_slope_with_log_volume": 0.94, "hydrostatic_bulk_modulus_GPa": 112}, "ground_state": {"method": "r²SCAN", "program": "dft", "energy_above_hull_meV_per_atom": 0, "magnetic_order": "ferrimagnetic"}, "notes_on_the_results": {"notes": ["With 2% less and more volume (steps of 0.02 in ln V), and the shape and atoms relaxed, in the same magnetic order, the pressure changes by +2.32 and −2.14 GPa, which is a bulk modulus of 112 GPa.", "The integral of the spin density's size, which is 2.17 μB per atom, changes by −1.96% when squeezed and by +1.78% when stretched, so d ln m/d ln V is 0.94. The net moment changes by −0.071 and +0.072 μB per formula unit."]}, "run_times": {"this_property": ["r²SCAN relaxation in a fixed cell, 3 runs (6 atoms, 1,024 k-points, spin-polarised, 1 step): 10 to 17 s each on 16 vCPUs (AMD EPYC), summing to 38 s."]}}